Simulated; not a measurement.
{"formula": "CuZnCr4Se8", "space_group": "F-43m", "property": "lattice thermal conductivity", "of": {"temperature_K": 600}, "method": {"name": "the phonons' Boltzmann equation with three-phonon, four-phonon and isotope scattering but none by electrons or spins, and wave-like tunnelling between branches, on forces from r²SCAN", "program": "The DFT code, phono3py 4.13 and FourPhonon 1.3, with our own scripts for the force constants", "known_error": "In our test on six metals, against the lattice's part in published calculations that have the electrons' scattering, three came within 15% and three were about 2 to 4 times too high, and four carbides and nitrides that we checked for their high values were 4 to 9 times too high."}, "notes": ["The crystal is taken as perfectly ordered, and any mixing of its elements on one kind of site, as in a solid solution, would usually lower the conductivity, and greatly if their masses differ widely.", "The conductivity is a mean over directions, for the perfect lattice as it is at 0 K, whether or not that survives to this temperature.", "The force constants were fitted to the forces in 56 randomly displaced supercells, without the long-range forces of Born charges, which need a gap.", "The forces are those of the ferromagnetic state that was calculated, at 0 K. Heat that the spins carry is left out, and so is their scattering of phonons. That scattering would lower the lattice's part, above all where the spins are disordered.", "In r²SCAN the crystal has no gap, or one of under 0.1 eV. Heat that electrons carry, which is most of a good metal's, is left out, and so is their scattering of phonons. In our test, InAs, InSb and black phosphorus, whose calculated gaps are under 0.1 eV, came within 13% of their measured conductivities. Cu, TiC and θ-TaN came within 15% of the lattice's part in published calculations that have that scattering, but W was 4 times as high. Al was about 2 to 3.5 times as high as published even without it. TiN, HfN, TaC and NbC, which were checked for their high values, were 4 to 9 times as high as published lattice parts.", "The strongest bonds set the cubic forces' share, which says little of a loosely held atom.", "The carriers' medians are weighted by the heat that each mode carries, and that of the free path needn't be the product of the other two. These medians follow whichever modes still carry the heat, so more scattering can raise them.", "Branches are counted from the lowest at each wavevector.", "The phonons' mesh has 729 wavevectors, and a listed mode's share of the heat is that of all its equivalent wavevectors together. The modes nearest Γ also stand for the longer waves that the mesh misses, so their shares, and those of the lowest frequencies, depend on the mesh.", "Tunnelling between branches is in the conductivity, and is left out of the shares of the heat and of the medians.", "An element's sites are numbered in the order in which the structure lists them.", "The heat capacity and the diffusivity too are the vibrations' alone.", "The supercells' electrons are smeared by 0.2 eV, which weakens any anomaly that comes from the Fermi surface.", "Wavevectors q are in the reciprocal axes of the conventional cell.", "The remaining notes are on the crystal's structure and ground state.", "Without a U, r²SCAN can turn an insulating sulfide or selenide with moments into a metal, as r²SCAN did GaV₄S₈ in our tests, though most such metals had no gap in HSE06 either.", "r²SCAN can give a metal moments that are too large, or that the real one lacks, and can choose the wrong order."], "caution": "Some of these results are doubtful; see the notes after them.", "values": {"conductivity_W_per_m_K": 5.0, "isotopically_pure_conductivity_W_per_m_K": 5.1, "conductivity_in_100_nm_grains_W_per_m_K": 3.2, "frequency_below_which_heat_is_carried_in_100_nm_grains_cm-1": {"50%": 58, "90%": 125}, "percent_of_heat_by_the_lowest_three_branches_in_100_nm_grains": 73, "lattice_thermal_diffusivity_mm2_per_s": 2.5, "isochoric_heat_capacity_MJ_per_m3_K": 1.99, "heat_carriers": {"median_free_path_nm": 39, "median_speed_km_per_s": 2.3, "median_lifetime_ps": 16, "percent_of_heat_capacity_that_carries_half_the_heat": 1.1}, "frequency_below_which_heat_is_carried_cm-1": {"50%": 47, "90%": 107}, "percent_of_heat_by_frequency_cm-1": {"0 to 20": 15, "20 to 40": 28, "40 to 60": 25, "60 to 80": 15, "80 to 100": 6, "100 to 120": 4, "120 to 140": 3, "over 140": 4}, "percent_of_heat_by_branch": {"1": 27, "2": 32, "3": 23, "4": 3, "5": 2, "6": 1, "7 to 42": 12}, "modes_that_carry_the_most_heat": [{"branch": 3, "at": "q = (1/9, 1/9, 1/9)", "equivalent_wavevectors": 8, "frequency_cm-1": 29, "speed_km_per_s": 4.6, "lifetime_ps": 52, "percent_of_heat": 6.7}, {"branch": 2, "at": "q = (1/9, 1/9, 1/9)", "equivalent_wavevectors": 8, "frequency_cm-1": 14, "speed_km_per_s": 2.3, "lifetime_ps": 140, "percent_of_heat": 4.2}, {"branch": 1, "at": "q = (1/9, 1/9, 1/9)", "equivalent_wavevectors": 8, "frequency_cm-1": 14, "speed_km_per_s": 2.3, "lifetime_ps": 140, "percent_of_heat": 4.2}, {"branch": 1, "at": "q = (1/3, 1/9, 1/9)", "equivalent_wavevectors": 24, "frequency_cm-1": 28, "speed_km_per_s": 2.2, "lifetime_ps": 54, "percent_of_heat": 3.5}, {"branch": 2, "at": "q = (2/9, 0, 0)", "equivalent_wavevectors": 6, "frequency_cm-1": 17, "speed_km_per_s": 2.4, "lifetime_ps": 130, "percent_of_heat": 3.1}, {"branch": 1, "at": "q = (2/9, 0, 0)", "equivalent_wavevectors": 6, "frequency_cm-1": 17, "speed_km_per_s": 2.4, "lifetime_ps": 130, "percent_of_heat": 3.1}, {"branch": 3, "at": "q = (1/3, 1/9, 1/9)", "equivalent_wavevectors": 24, "frequency_cm-1": 53, "speed_km_per_s": 4.3, "lifetime_ps": 12, "percent_of_heat": 2.9}, {"branch": 2, "at": "q = (1/3, 1/9, 1/9)", "equivalent_wavevectors": 24, "frequency_cm-1": 28, "speed_km_per_s": 2.4, "lifetime_ps": 35, "percent_of_heat": 2.6}], "heat_capacity_weighted_anharmonic_linewidth_percent_of_frequency": 1.7, "cubic_forces_at_classical_thermal_displacements_percent_of_harmonic": 26, "four_phonon_percent_of_heat_carrying_phonons_scattering": 11, "tunnelling_percent_of_conductivity": 5}, "structure": {"cell": {"a": 10.459}, "sites": [["Cu", "4a", 0, 0, 0], ["Zn", "4c", 0.25, 0.25, 0.25], ["Cr", "16e", 0.6265, 0.6265, 0.6265], ["Se", "16e", 0.3843, 0.3843, 0.3843], ["Se", "16e", 0.8677, 0.8677, 0.8677]], "relaxed_in": "r²SCAN", "starting_structure": "a calculated one from the Materials Project"}, "ground_state": {"method": "r²SCAN", "program": "dft", "energy_above_hull_meV_per_atom": 5, "magnetic_order": "ferromagnetic"}, "notes_on_the_results": {"notes": ["Its phonons live so long that scattering by electrons, which is left out, may well dominate. So the conductivity may be several times too high, and fall too fast with temperature.", "The conductivity would be 13% higher without four-phonon scattering, and 1% lower in the relaxation-time approximation.", "Our own correction for the longest sound waves, which phono3py's mesh samples poorly, gives 11% of the conductivity.", "The grains' walls are taken to scatter every phonon. The conductivity in grains includes 0.24 W/(m K) of tunnelling, which was calculated again with the walls' scattering added to the modes' widths.", "Tunnelling isn't calculated again for the mean values without four-phonon scattering and with one isotope of each element, but is held at 0.25 W/(m K).", "By the fitted force constants, the lowest optical mode at Γ is 96 cm⁻¹, with 49% of its kinetic energy on Se (25% on Se1 and 24% on Se2), 19% on Zn, 17% on Cu and 16% on Cr; and the lowest mode of the waves that double the cell, at L, is 53 cm⁻¹, moving the atoms mostly across the wavevector, with 69% of its kinetic energy on Se (35% on Se1 and 34% on Se2) and 23% on Cr. A mode can be low because its atoms are heavy, so these shares needn't show which atom is held most loosely.", "A separate calculation of its harmonic spectrum, by frozen waves, found no imaginary mode at its own wavevectors.", "The remaining notes are on the crystal's structure and ground state.", "The ground state's Fermi level lies about 0.3 eV below a gap of about 0.6 eV, with 1 hole between them for every 14 atoms."]}, "run_times": {"this_property": ["Drawing of randomly displaced supercells: 1 s on 4 vCPUs (Intel Xeon).", "r²SCAN single point, 60 runs (spin-polarised): from 61 s (56 atoms, 18 k-points) to 3.8 min (70 atoms, 45 k-points) on 16 vCPUs, summing to 1.8 h.", "phono3py and FourPhonon, phonon Boltzmann transport with three-phonon scattering and randomly sampled four-phonon processes, after a fit of force constants to given forces (14 atoms, 729 three-phonon q-points): 79 s on 16 vCPUs (AMD EPYC).", "Together these used 30 vCPU-hours."]}}